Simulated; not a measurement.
{"formula": "NiGeTe", "space_group": "Pmn2_1", "property": "relaxed structure and formation energy", "method": {"name": "r²SCAN", "program": "dft", "known_error": "On compounds other than oxides and halides in our tests, it missed measured formation enthalpies by 0.06 eV per atom and volumes by 1.6% on average. Its competing phases and elements may have used any of our builds. Put on one zero, their energies agreed within 0.13 meV per atom in nine of ten, but about one magnetic run in fifty ended in another state."}, "notes": ["A learned potential took the relaxation's first steps, and DFT finished it. No distortion of lower symmetry was looked for, except any that an order of spins or orbitals brings, so the crystal may be unstable against one.", "The values with spin–orbit coupling rest on a further run, with no atom moved. All the others leave it out.", "The hull is built from a list of measured and predicted phases of these elements, in the same method. Most of those were relaxed by a learned potential and then loosely by DFT, which in a few left the potential's cell as it was.", "In our tests the cohesive energies of 22 transition metals missed by 0.4 eV per atom on average, and a compound carries its elements' errors in proportion.", "The states at the Fermi level are averaged over about 0.1 eV.", "The formation energy is relative to ferromagnetic fcc Ni, diamond Ge and trigonal Te."], "structure": {"cell": {"a": 3.73, "b": 5.052, "c": 6.086}, "sites": [["Ni", "2a", 0, 0.236, 0], ["Ge", "2a", 0, 0.0254, 0.3535], ["Te", "2a", 0, 0.4546, 0.6282]], "relaxed_in": "r²SCAN", "before_relaxation": {"source": "a calculated one from the Alexandria database", "space_group": "Pmn2_1", "cell": {"a": 3.763, "b": 5.082, "c": 6.131}, "sites": [["Ni", "2a", 0, 0.2368, 0], ["Ge", "2a", 0, 0.0232, 0.3512], ["Te", "2a", 0, 0.4554, 0.6293]]}}, "values": {"formation_energy_eV_per_atom": -0.146, "energy_above_hull_meV_per_atom": 61, "cohesive_energy_eV_per_atom": 3.75, "band_gap_eV": 0.0, "states_at_fermi_level_per_eV_per_atom": 0.39, "unenhanced_sommerfeld_coefficient_mJ_per_K2_per_mol_of_atoms": 0.93, "density_g_per_cm3": 7.5, "volume_Å3_per_atom": 19.11, "magnetic_order": "none", "formation_energy_with_spin_orbit_eV_per_atom": -0.143, "band_gap_with_spin_orbit_eV": 0.0, "states_at_fermi_level_with_spin_orbit_per_eV_per_atom": 0.4, "dimensions_of_bonding": 3, "is_polar": true, "nearest_neighbours_Å": {"Ni–Ge": 2.4, "Ni–Te": 2.52}, "neighbours": {"Ni": "3 Ge (1 at 2.40 and 2 at 2.45 Å) and 3 Te (1 at 2.52 and 2 at 2.56 Å)", "Ge": "3 Ni (1 at 2.40 and 2 at 2.45 Å) and 4 Te (1 at 2.74, 1 at 3.33 and 2 at 3.35 Å) [GeTe₄, all to one side, with angles of 65, 68, 112 and 145°; 2 more Te at 3.50 Å]", "Te": "3 Ni (1 at 2.52 and 2 at 2.56 Å) and 4 Ge (1 at 2.74, 1 at 3.33 and 2 at 3.35 Å) [TeNi₃Ge tetrahedron, angles 94 to 123°]"}, "shortest_distances_of_other_pairs_Å": {"Ge–Ge": 3.58, "Ni–Ni": 3.73}, "lowest_mixture_of_other_formulas": [{"formula": "NiGe", "space_group": "Pnma", "share_of_atoms": 0.444, "formation_energy_eV_per_atom": -0.263, "structure_is_from": "the Materials Project"}, {"formula": "NiTe2", "space_group": "P-3m1", "share_of_atoms": 0.333, "formation_energy_eV_per_atom": -0.225, "structure_is_from": "the Materials Project"}, {"formula": "GeTe", "space_group": "R-3m", "share_of_atoms": 0.222, "formation_energy_eV_per_atom": -0.066, "structure_is_from": "Alexandria"}], "energy_above_that_mixture_meV_per_atom": 61}, "notes_on_the_results": {"notes": ["Through its 3 Te, Ni shares edges with 3 Ge, and corners with 6 Ni (Ni–Te–Ni 94 to 123°) and 6 Ge. Through its 4 Te, Ge shares edges with 3 Ni, and corners with 6 Ni and 12 Ge (Ge–Te–Ge 68 to 146°).", "Another structure of this formula, one built by analogy in space group Pbca, lies 35 meV per atom below the crystal. That structure has a formation energy of −0.181 eV per atom and 18.8 Å³ per atom, and is listed with 24 atoms in its primitive cell. On its own mesh of k-points, that structure's gap is zero in r²SCAN.", "No lower state came from starting with parallel spins."]}, "run_times": {"relaxation_and_ground_state": ["The learned potential PET-OMat, first guess at the structure, which DFT may not use (6 atoms): 8 s on 4 vCPUs (AMD EPYC).", "r²SCAN single point, 5 runs (6 atoms): from 9 s to 14 s (both of those: 280 k-points, spin-polarised, light settings) on 4 vCPUs, summing to 59 s.", "r²SCAN relaxation (6 atoms, 300 k-points, 6 steps): 24 s on 4 vCPUs (AMD EPYC).", "r²SCAN relaxation (6 atoms, 756 k-points, 6 steps): 20 s on 16 vCPUs (AMD EPYC).", "r²SCAN single point with band energies (6 atoms, 400 k-points, bands at 330 k-points): 23 s on 16 vCPUs (Intel Xeon).", "r²SCAN single point with density of states (6 atoms, 192 k-points, 1,536-point k-mesh for the density of states): 20 s on 4 vCPUs (AMD EPYC).", "r²SCAN+SOC single point with density of states (6 atoms, 192 k-points, 1,536-point k-mesh for the density of states): 27 s on 16 vCPUs (AMD EPYC).", "Together these used 26 vCPU-minutes."]}}